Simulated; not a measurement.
{"formula": "MnIrGa", "space_group": "Pnma", "property": "electric field gradients and quadrupole couplings", "method": {"name": "r²SCAN", "program": "dft", "known_error": "These runs use the DFT code's usual PAW data, as the ground state did."}, "notes": ["The gradients are for atoms at rest. Vzz is the tensor's principal value of largest size. A coupling is the size of eQVzz/h, for the isotope's tabulated quadrupole moment Q (Stone, IAEA, INDC(NDS)-0833, 2021).", "Spin–orbit coupling is left out, which can move the gradients at and beside Ir. In our tests it moved some heavy elements' by next to nothing, and Bi's in Bi₂Se₃ by over half.", "The remaining notes are on the crystal's structure and ground state.", "A non-collinear magnetic order, of which none was calculated, may be lower.", "r²SCAN can give a metal moments that are too large, or that the real one lacks, and can choose the wrong order.", "r²SCAN's large moments on Mn made several metals' volumes over 5% too large in our tests."], "caution": "Some of these results are doubtful; see the notes after them.", "values": {"sites": {"Mn": {"Vzz_1e21_V_per_m2": 1.82, "asymmetry": 0.44, "isotope": "55Mn", "quadrupole_coupling_size_MHz": 14.5, "highest_NQR_line_MHz": 4.21}, "Ir": {"Vzz_1e21_V_per_m2": 11.9, "asymmetry": 0.48, "Vzz_axis": "towards a neighbouring Ga", "isotope": "191Ir", "quadrupole_coupling_size_MHz": 234, "highest_NQR_line_MHz": 122}, "Ga": {"Vzz_1e21_V_per_m2": 4.83, "asymmetry": 0.0, "isotope": "69Ga", "quadrupole_coupling_size_MHz": 20.0, "highest_NQR_line_MHz": 9.99}}}, "structure": {"cell": {"a": 5.356, "b": 4.078, "c": 7.764}, "sites": [["Mn", "4c", 0.0548, 0.25, 0.2415], ["Ir", "4c", 0.1839, 0.25, 0.575], ["Ga", "4c", 0.1862, 0.25, 0.9064]], "relaxed_in": "r²SCAN", "starting_structure": "a calculated one from the Open Quantum Materials Database"}, "ground_state": {"method": "r²SCAN", "program": "dft", "energy_above_hull_meV_per_atom": 0, "magnetic_order": "antiferromagnetic"}, "notes_on_the_results": {"notes": ["By Löwdin's projections in the DFT code, Ir's d orbitals hold 8.19 electrons, and dxy + dx²−y² − (dxz + dyz)/2 − dz² is +0.03, with z along the axis of Vzz. These counts move charge from anions to cations, so they compare only between sites with like neighbours, and to about 0.03 electron. A positive imbalance makes Vzz more positive, but uneven p orbitals, which aren't counted, often outweigh it.", "The gradient at Ir is less sure than the known error says.", "At Mn and Ga, a coarser mesh of k-points may change the gradient by up to a quarter, or by 0.04 × 10²¹ V/m² where it is small.", "The gradients are those of the magnetic state, whose order, uneven filling of the orbitals or slight distortion can give a site a gradient or an asymmetry that the structure's symmetry forbids. Where it makes a site's atoms differ, the largest is given. Vzz runs from +9.9 to +11.9 at Ir. An NQR line leaves out the hyperfine field of that order, which would split it.", "The remaining notes are on the crystal's structure and ground state.", "In its magnetic order, a distortion strains the crystal by up to 1.1% and shifts atoms by up to 0.03 Å, which is averaged out in the structure that is given."]}, "run_times": {"this_property": ["r²SCAN single point with electric field gradients (24 atoms, 528 k-points, spin-polarised): 5.3 min on 16 vCPUs (Intel Xeon).", "r²SCAN single point with electric field gradients on a coarser k-mesh as a check (24 atoms, 300 k-points, spin-polarised): 1.7 min on 16 vCPUs (Intel Xeon).", "r²SCAN single point (24 atoms, 288 k-points, spin-polarised): 65 s on 16 vCPUs (AMD EPYC).", "Together these used 2.2 vCPU-hours."]}}